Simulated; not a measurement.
{"formula": "VCr3Ir12", "space_group": "P4/mmm", "property": "magnetic ground state among collinear orders", "method": {"name": "r²SCAN", "program": "dft", "known_error": "On metals of V to Ni other than oxides and halides in our tests, it told rightly whether a magnet has a net moment or is an antiferromagnet in 82 of 96, made strong magnets' net moments 14% too large on average, and gave moments to 13 of 22 that have no magnetic order. Its competing phases and elements may have used any of our builds. Put on one zero, their energies agreed within 0.13 meV per atom in nine of ten, but about one magnetic run in fifty ended in another state."}, "notes": ["The moments are spins alone, and a site's is that within a sphere whose radius is about 0.4 of its atom's shortest bond.", "A label such as Cr1 counts that element's sites, in the structure's order.", "The values with spin–orbit coupling rest on a further run, with no atom moved and the spins started along c. All the others leave it out.", "The polarisation is averaged over about 0.1 eV.", "Moments that are too large can reverse the polarisation's sign, as they do in iron.", "r²SCAN puts the magnetic metals Cr, Fe and Co too low in energy beside many of their compounds, so one that has been made can seem unstable, most of all where that element is among its competing phases.", "In our tests r²SCAN made most magnetic metals' net moments too large, a few by over half. A weak moment can be several times too large, and even a large one may not be real."], "caution": "Some of these results are doubtful; see the notes after them.", "structure": {"cell": {"a": 3.809, "c": 15.227}, "sites": [["V", "1a", 0, 0, 0], ["Cr", "1b", 0, 0, 0.5], ["Cr", "2g", 0, 0, 0.2518], ["Ir", "1c", 0.5, 0.5, 0], ["Ir", "1d", 0.5, 0.5, 0.5], ["Ir", "2h", 0.5, 0.5, 0.2496], ["Ir", "4i", 0, 0.5, 0.1239], ["Ir", "4i", 0, 0.5, 0.3746]], "relaxed_in": "r²SCAN", "starting_structure": "a calculated one from the Alexandria database"}, "values": {"magnetic_order": "ferromagnetic", "kind_of_order_is_decided_in_this_method": true, "net_moment_μB_per_formula_unit": 4.39, "magnetisation_T": 0.23, "site_moments_μB": {"V": 0.26, "Cr1": 2.43, "Cr2": 2.35, "Ir1": -0.13, "Ir2": -0.34, "Ir3": -0.27, "Ir4": -0.17, "Ir5": -0.34}, "spin_polarisation_at_fermi_level_percent": 44, "with_spin_orbit": {"sizes_of_spin_moments_μB": {"V": 0.3, "Cr": 2.38, "Ir": {"from": 0.13, "to": 0.33}}, "net_spin_moment_μB_per_formula_unit": 4.47}, "without_it_on_the_same_k_points": {"sizes_of_spin_moments_μB": {"V": 0.29, "Cr": 2.37, "Ir": {"from": 0.13, "to": 0.34}}, "net_spin_moment_μB_per_formula_unit": 4.35}, "list_of_orders": [{"order": "parallel spins", "energy_meV_per_magnetic_atom": 0}, {"order": "spins opposed in none of the Cr1–Cr2 pairs at 3.78 Å, none of the Cr1–Cr1 pairs at 3.81 Å and all of the Cr2–Cr2 pairs at 7.67 Å", "energy_meV_per_magnetic_atom": 12.2}, {"order": "spins opposed in none of the Cr1–Cr2 pairs at 3.78 Å, 1/4 of the Cr1–Cr1 pairs at 3.81 Å and none of the Cr2–Cr2 pairs at 7.67 Å", "energy_meV_per_magnetic_atom": 90}, {"order": "spins opposed in all of the Cr1–Cr2 pairs at 3.78 Å, all of the Cr1–Cr1 pairs at 3.81 Å and all of the Cr2–Cr2 pairs at 7.67 Å", "energy_meV_per_magnetic_atom": 112}]}, "ground_state": {"method": "r²SCAN", "program": "dft", "energy_above_hull_meV_per_atom": 6}, "notes_on_the_results": {"notes": ["By their coarse meshes of k-points, the list's energies can be several meV off.", "The opposed moments on Ir are too small to count in the order's name, and over 0.5 μB they would make it ferrimagnetic.", "This is the lowest state found from 16 collinear starts. The list's distances and energies, per Cr, are from rougher runs with fewer k-points, on the structure relaxed from parallel spins. With the two compared states relaxed and with the full k-points, the best other state lies 8.6 meV per Cr higher. The list leaves out further states, from +114 up."]}}